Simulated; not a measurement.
{"material": "amorphous SiO₂/largely crystalline HfO₂ with an oxide layer of 50% C and 50% Ca", "family": "dipole layers between amorphous silica and largely crystalline hafnia", "design": {"dopant": "C", "codopant": "Ca", "share": 50}, "added_cations_1e14_per_cm2": {"C": 3.63, "Ca": 3.63}, "method": "Learned potentials made this structure. NEP89 quenched the two films, and PET-MAD relaxed them, and then, with every mass set to 25 u, melted the middle of the stack at 5000 K, held it at 3200 K for 4.5 ps, cooled it to 1400 K in 9 ps and then to 100 K, and relaxed it. r²SCAN at 500 eV (PAW, Γ point, dipole correction) then relaxed it for up to 12 steps, towards 0.12 eV/Å. Atoms tagged 0 stayed where the potentials put them, and those tagged 2 moved as one body. The undoped stacks' and crystalline oxides' values were calculated beforehand in the DFT code, with the same PAW files. A threshold shift is the vacuum step of a blank, which is the same stack with a layer of HfO₂, less this stack's. In trials with C alone, no chain of bonds joined the silica to the hafnia in 12 of 16 cells. The shift of such a cell is that of two separate faces with the oxide between them, and not of a bonded gate stack. About half of the carbon was free CO₂.", "check_against_measurements": "This method missed its check: for six elements, differences between mean shifts were 0.32 V off, where 0.25 was allowed and predicting no change gives 0.44. That supports a large change's direction, and not its size. The other quantities are unchecked. No measured shift was compared for C. No measured shift was compared for Ca.", "limits": "There is no silicon channel, gate metal or fixed charge, and the layer was put at the interface by hand. The potentials have no explicit long-range electrostatics. PET-MAD's energies favour large dipoles more than r²SCAN's do, so it probably exaggerates differences between layers. The slab's free faces can set its gap. The melt's height is fixed by an assumed volume for each oxide, which the added thickness mostly repeats.", "note": "This is one small glass. Its step scatters from glass to glass by 0.6 to 1.2 V, depending on the layer, so only the mean of many is a prediction. A state's shares are as the DFT code divides it among the atoms, and another division would give other shares.", "zero_of_the_shifts": "The blank only adds HfO₂ to HfO₂, which should shift nothing, yet its vacuum step lies 0.26 ± 0.05 V from that of the stack with no layer, for an unknown cause. So the zero of these shifts is unsure by about that much, and those from the blank were mostly more negative than the measured ones.", "threshold_shift_of_all_cells_V": {"mean": -0.777, "standard_error": 0.092, "cells": 124, "mean_from_the_stack_with_no_layer": -0.517}, "r2SCAN": {"vacuum_step_hafnia_less_silica_eV": 0.572, "slab_gap_eV": 3.53, "highest_filled_state_shares": {"Si": 0.0, "O": 0.94, "Hf": 0.06, "C": 0.0, "Ca": 0.0}, "lowest_empty_state_shares": {"Si": 0.22, "O": 0.71, "Hf": 0.0, "C": 0.0, "Ca": 0.06}, "threshold_shift_V": -2.178, "largest_force_left_eV_per_angstrom": 0.096, "dopants": {"C": {"effective_coordination_number": 2.39, "oxygen_bond_angstrom": 1.216, "share_of_its_oxygens_on_Si": 0.1, "share_of_its_oxygens_on_Hf": 0.2}, "Ca": {"effective_coordination_number": 4.37, "oxygen_bond_angstrom": 2.324, "share_of_its_oxygens_on_Si": 0.5, "share_of_its_oxygens_on_Hf": 0.44}}, "Si_O_Si_bridges": 43, "oxygens_on_one_Si": 10, "O_O_bonds": 0}, "structure_from_the_learned_potentials": {"cell_angstrom": [10.5, 10.5, 30.0], "elements": "Si Si O O Si O O Si O Si Si Si O O O O Si Si O O O O Si O O O O O Si O Si O O O O O Si O Si O Si O O O O O O O O O Si O Si Si Si Si O Si O O O O O Si Si O O O O O O Si O Hf O Hf O O O O O O O O O Hf O Hf Hf O O O O O O Hf Hf O Hf Hf O O O O O O Hf Hf O Hf Hf Hf O O Hf O Hf O O Hf O Hf O O Hf Hf O Hf O O O O O O Hf O O O O Hf O Hf O O C Ca O Ca C O O O Ca O O O O Ca O O O C C O", "tags": "01100001000110100010110101011010010101101011100000010111000111101101010122212111112121121221121211112112222111212221222222221211222111221122111111111111111111111111", "positions_angstrom": [[4.136, 7.156, 6.563], [7.347, 0.386, 12.857], [7.834, 3.395, 11.664], [8.192, 3.64, 8.882], [0.783, 10.255, 6.215], [3.46, 0.611, 9.247], [5.888, 6.121, 8.782], [2.809, 6.505, 10.969], [10.328, 5.417, 8.16], [1.398, 2.364, 6.709], [1.23, 7.497, 6.134], [5.227, 5.108, 17.114], [7.639, 7.477, 11.414], [1.045, 3.868, 6.285], [2.498, 2.824, 10.122], [9.166, 0.664, 9.08], [3.33, 0.616, 7.64], [4.938, 7.411, 9.179], [4.693, 3.703, 16.457], [4.761, 0.127, 7.101], [5.637, 0.83, 16.404], [0.955, 4.475, 12.607], [5.347, 4.935, 7.76], [3.31, 0.931, 11.837], [4.253, 4.158, 8.669], [4.653, 6.416, 16.314], [7.31, 9.97, 7.316], [1.5, 6.501, 9.989], [9.035, 6.825, 11.146], [4.71, 5.647, 6.444], [8.77, 3.782, 10.394], [0.608, 2.029, 8.09], [0.932, 1.259, 5.58], [1.048, 0.682, 10.334], [3.703, 7.352, 8.122], [3.513, 5.06, 11.012], [5.804, 9.42, 7.385], [4.907, 2.841, 11.054], [0.444, 4.115, 14.16], [8.168, 1.87, 6.935], [10.477, 1.568, 9.509], [9.794, 10.191, 6.812], [7.513, 1.791, 13.713], [4.781, 2.104, 13.729], [2.255, 6.811, 12.47], [0.265, 6.257, 5.691], [1.03, 7.616, 7.764], [5.348, 8.243, 6.316], [2.071, 10.156, 7.234], [5.714, 8.797, 8.888], [7.937, 3.423, 7.308], [10.041, 2.791, 10.428], [8.584, 0.428, 7.559], [2.569, 1.234, 10.441], [3.839, 3.734, 10.197], [0.868, 6.096, 12.956], [6.418, 3.913, 7.131], [10.377, 4.962, 6.598], [2.784, 7.264, 5.706], [4.103, 7.463, 10.573], [0.556, 5.76, 14.541], [9.161, 5.301, 10.633], [9.391, 3.598, 13.921], [0.256, 6.779, 8.929], [4.754, 1.648, 12.199], [5.964, 0.562, 11.957], [2.973, 2.084, 7.01], [9.612, 7.607, 9.733], [0.846, 8.879, 5.364], [10.12, 6.93, 12.345], [8.918, 4.305, 6.353], [7.927, 3.343, 13.291], [3.506, 0.402, 24.572], [10.126, 7.399, 23.108], [5.992, 2.15, 22.808], [9.049, 5.664, 20.526], [5.99, 5.649, 22.815], [4.462, 0.377, 20.864], [4.848, 3.933, 20.941], [9.788, 9.369, 18.992], [4.737, 5.594, 18.626], [1.646, 7.854, 17.398], [0.741, 9.148, 22.816], [2.677, 7.307, 19.674], [0.739, 5.65, 22.822], [8.175, 9.12, 20.269], [6.832, 2.076, 18.962], [2.213, 2.15, 24.2], [5.695, 0.456, 18.323], [8.755, 3.898, 24.577], [8.716, 2.155, 22.613], [4.891, 7.438, 20.993], [9.872, 0.602, 20.973], [3.468, 2.157, 22.616], [1.232, 9.329, 12.453], [10.126, 3.9, 23.105], [3.699, 2.232, 20.411], [4.274, 9.116, 18.494], [3.465, 7.425, 17.808], [8.338, 1.912, 20.609], [5.991, 9.149, 22.813], [9.376, 2.117, 18.856], [4.107, 1.771, 18.56], [3.467, 9.148, 22.62], [3.504, 3.899, 24.575], [8.713, 5.648, 22.62], [2.212, 5.648, 24.205], [3.6, 9.015, 20.472], [7.463, 7.06, 20.422], [0.75, 8.009, 19.206], [2.212, 9.148, 24.203], [0.544, 0.83, 19.215], [8.755, 0.402, 24.567], [8.753, 7.399, 24.578], [7.461, 9.148, 24.201], [10.092, 7.42, 20.918], [10.129, 0.4, 23.1], [6.314, 3.898, 24.626], [3.463, 5.648, 22.618], [7.463, 2.15, 24.197], [3.503, 7.398, 24.573], [4.879, 0.4, 23.102], [6.316, 0.401, 24.626], [1.063, 3.898, 24.632], [5.791, 5.714, 20.378], [7.461, 5.648, 24.203], [0.638, 0.632, 13.772], [7.993, 3.431, 17.93], [1.066, 0.4, 24.626], [1.063, 7.401, 24.636], [6.313, 7.4, 24.629], [10.398, 5.978, 18.848], [1.765, 9.701, 19.918], [0.971, 1.087, 17.338], [4.875, 3.899, 23.101], [8.715, 9.146, 22.618], [7.799, 2.509, 16.239], [6.974, 9.486, 18.764], [0.741, 2.151, 22.813], [4.876, 7.397, 23.102], [1.116, 3.106, 15.158], [5.949, 2.454, 15.347], [7.809, 8.122, 15.26], [4.934, 7.678, 13.744], [7.943, 9.3, 14.867], [2.453, 2.737, 17.034], [8.843, 10.092, 15.188], [9.955, 1.482, 15.743], [0.272, 5.013, 17.978], [1.469, 4.776, 17.79], [6.808, 4.182, 14.075], [8.543, 0.032, 11.914], [6.72, 6.288, 14.913], [9.701, 3.864, 21.028], [7.458, 4.604, 19.707], [3.599, 8.932, 15.166], [9.791, 4.4, 17.426], [7.799, 9.352, 10.302], [1.822, 2.201, 19.941], [6.836, 5.014, 17.007], [7.318, 0.294, 20.954], [0.92, 10.222, 13.107], [4.264, 8.31, 14.452], [6.978, 9.734, 13.987]]}, "structure_after_r2SCAN": {"cell_angstrom": [10.5, 10.5, 30.0], "elements": "Si Si O O Si O O Si O Si Si Si O O O O Si Si O O O O Si O O O O O Si O Si O O O O O Si O Si O Si O O O O O O O O O Si O Si Si Si Si O Si O O O O O Si Si O O O O O O Si O Hf O Hf O O O O O O O O O Hf O Hf Hf O O O O O O Hf Hf O Hf Hf O O O O O O Hf Hf O Hf Hf Hf O O Hf O Hf O O Hf O Hf O O Hf Hf O Hf O O O O O O Hf O O O O Hf O Hf O O C Ca O Ca C O O O Ca O O O O Ca O O O C C O", "tags": "01100001000110100010110101011010010101101011100000010111000111101101010122212111112121121221121211112112222111212221222222221211222111221122111111111111111111111111", "positions_angstrom": [[4.136, 7.156, 6.563], [7.307, 0.62, 13.009], [7.757, 3.461, 11.59], [8.192, 3.64, 8.882], [0.783, 10.255, 6.215], [3.46, 0.611, 9.247], [5.888, 6.121, 8.782], [2.789, 6.556, 10.963], [10.328, 5.417, 8.16], [1.398, 2.364, 6.709], [1.23, 7.497, 6.134], [4.933, 5.761, 16.831], [7.548, 7.572, 11.292], [1.045, 3.868, 6.285], [2.479, 2.842, 10.105], [9.166, 0.664, 9.08], [3.33, 0.616, 7.64], [4.938, 7.411, 9.179], [4.403, 4.313, 16.26], [4.761, 0.127, 7.101], [5.522, 1.42, 16.497], [0.847, 4.765, 12.553], [5.347, 4.935, 7.76], [3.298, 0.962, 11.833], [4.253, 4.158, 8.669], [4.353, 7.052, 16.014], [7.31, 9.97, 7.316], [1.487, 6.514, 9.98], [8.96, 6.937, 11.022], [4.71, 5.647, 6.444], [8.759, 3.84, 10.39], [0.608, 2.029, 8.09], [0.932, 1.259, 5.58], [1.038, 0.702, 10.335], [3.703, 7.352, 8.122], [3.462, 5.095, 11.017], [5.804, 9.42, 7.385], [4.88, 2.877, 11.03], [0.266, 4.465, 14.095], [8.168, 1.87, 6.935], [10.464, 1.593, 9.518], [9.794, 10.191, 6.812], [7.425, 2.078, 13.747], [4.653, 2.314, 13.708], [2.216, 7.026, 12.406], [0.265, 6.257, 5.691], [1.03, 7.616, 7.764], [5.348, 8.243, 6.316], [2.071, 10.156, 7.234], [5.714, 8.797, 8.888], [7.937, 3.423, 7.308], [10.03, 2.836, 10.418], [8.584, 0.428, 7.559], [2.561, 1.253, 10.437], [3.807, 3.771, 10.198], [0.782, 6.389, 12.876], [6.418, 3.913, 7.131], [10.377, 4.962, 6.598], [2.784, 7.264, 5.706], [4.099, 7.484, 10.559], [0.415, 6.111, 14.445], [9.112, 5.376, 10.617], [9.208, 4.012, 13.81], [0.256, 6.779, 8.929], [4.697, 1.748, 12.23], [5.934, 0.67, 12.053], [2.973, 2.084, 7.01], [9.569, 7.633, 9.613], [0.846, 8.879, 5.364], [10.051, 7.18, 12.187], [8.918, 4.305, 6.353], [7.762, 3.62, 13.223], [3.136, 1.081, 24.316], [9.756, 8.079, 22.853], [5.622, 2.83, 22.553], [8.73, 6.386, 20.277], [5.62, 6.329, 22.56], [4.169, 1.037, 20.609], [4.541, 4.632, 20.686], [9.528, 10.034, 18.679], [4.492, 6.293, 18.344], [1.435, 8.57, 17.092], [0.37, 9.828, 22.561], [2.383, 7.967, 19.371], [0.368, 6.33, 22.566], [7.946, 9.762, 19.992], [6.621, 2.904, 18.767], [1.843, 2.83, 23.945], [5.58, 1.058, 18.482], [8.384, 4.578, 24.322], [8.345, 2.835, 22.357], [4.546, 8.101, 20.741], [9.472, 1.193, 20.72], [3.098, 2.836, 22.361], [0.906, 9.541, 12.832], [9.755, 4.579, 22.85], [3.399, 2.932, 20.184], [4.024, 9.801, 18.321], [3.243, 8.125, 17.548], [8.075, 2.619, 20.32], [5.62, 9.828, 22.558], [9.155, 2.775, 18.587], [3.938, 2.443, 18.41], [3.096, 9.827, 22.364], [3.134, 4.579, 24.319], [8.342, 6.328, 22.365], [1.842, 6.328, 23.95], [3.261, 9.669, 20.237], [7.162, 7.765, 20.26], [0.475, 8.66, 18.87], [1.842, 9.828, 23.948], [0.268, 1.448, 19.022], [8.384, 1.082, 24.312], [8.383, 8.079, 24.323], [7.091, 9.828, 23.946], [9.756, 8.148, 20.627], [9.759, 1.08, 22.844], [5.943, 4.578, 24.371], [3.093, 6.328, 22.363], [7.093, 2.83, 23.942], [3.133, 8.078, 24.318], [4.508, 1.08, 22.847], [5.945, 1.081, 24.371], [0.693, 4.578, 24.377], [5.482, 6.413, 20.133], [7.091, 6.328, 23.948], [0.358, 1.124, 13.682], [7.77, 4.181, 17.691], [0.696, 1.08, 24.371], [0.693, 8.081, 24.381], [5.943, 8.08, 24.374], [10.152, 6.634, 18.604], [1.429, 10.33, 19.73], [0.786, 1.552, 17.184], [4.505, 4.579, 22.846], [8.345, 9.825, 22.363], [7.582, 3.154, 16.066], [6.76, 9.936, 18.446], [0.371, 2.831, 22.558], [4.506, 8.077, 22.847], [0.9, 3.466, 15.111], [5.698, 2.932, 15.347], [7.914, 8.331, 15.276], [4.885, 8.053, 13.366], [7.976, 9.537, 14.97], [2.223, 3.275, 16.986], [8.843, 10.37, 15.277], [9.672, 1.941, 15.755], [0.061, 5.672, 17.747], [1.263, 5.444, 17.582], [6.598, 4.53, 13.822], [8.488, 0.211, 12.057], [6.587, 6.707, 14.579], [9.294, 4.528, 20.747], [7.167, 5.432, 19.348], [3.482, 9.466, 14.558], [9.601, 5.053, 17.167], [7.551, 9.609, 10.508], [1.546, 2.88, 19.632], [6.544, 5.64, 16.663], [6.9, 0.986, 20.392], [0.608, 10.569, 13.26], [4.177, 8.752, 13.975], [6.944, 9.982, 14.146]]}, "run_times": ["melt and quench of 2 cells with the learned potential PET-MAD, 64 runs (164 atoms): 2,156 to 4,932 s each on 4 vCPUs (AMD EPYC, Intel Xeon).", "r²SCAN relaxation, 125 runs (164 atoms): 141 to 1,114 s each on 16 vCPUs (AMD EPYC, Intel Xeon).", "HSE06 single point, 4 runs (164 atoms): 451 to 696 s each on 16 vCPUs (AMD EPYC)."]}